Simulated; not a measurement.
{"title": "Electromigration barriers: the Pd adatom on Pd2Si(10-11)", "crystal": {"formula": "Pd2Si", "structure": "Fe2P type", "space group": "P-62m (189)", "r²SCAN conventional cell's edges in Å, and its angles": [6.471, 6.471, 3.501, 90.0, 90.0, 120.0]}, "face": "An ideal cut, bare and relaxed, with no search for a reconstruction or segregation. It has Pd outermost. Of this plane's 8 ideal cuts it's the lowest in r²SCAN, at the exact composition. Those cuts are all between whole layers. A face with only part of its top layer wasn't among them, and can be lower.", "method": "Plane-wave PAW DFT, in a periodic slab of 87 atoms, 9.0 Å thick, with its lowest layers held, about 15 Å of vacuum and a dipole correction, at the perfect crystal's lattice at 0 K, with no spin–orbit coupling or zero-point energy. The learned potential PET-MAD proposed the starting structures, and gives none of the values. Structures and vibrations are r²SCAN's, without spin, with 0.25 eV of Gaussian smearing and k-points about 0.24 Å⁻¹ apart. Energies are single points on an interpolated mesh that is twice as fine, extrapolated from 0.15 eV of smearing to none, each with a search for lower electronic and magnetic states at 0.27 Å⁻¹. PBEsol and RPBE take those structures, scaled to their own volumes of the crystal. The smooth cutoff's middle is 390 eV in r²SCAN and 360 eV in the others. The vibrations of form 2, the saddle of hop 2, the saddle of hop 3, the saddle of hop 5 and the saddle of hop 6 were run separately, in 40 minutes on an H100, and aren't among its listed runs.", "lab_check": "This method missed its lab check. The main method differed from 11 measured barriers of a metal's own adatom, on faces of Al, Cu, Ir, Rh and W, by 22% on average (9 too high), and gave no value for 1 more. Our limit for passing is 20%. Vacancies, formation energies and compounds' faces are unchecked.", "our_tests": "In r²SCAN, on pure metals, larger slabs moved 47 defects' easiest barriers on average by 5% of their mean size (0.29 eV at most, and 8 by over 10%), their formation energies by 10% (0.22 eV, and 22), and 39 activation energies by 4% (0.28 eV, and 7). Denser k-points moved barriers and activation energies by under 1% on average, and δD's prefactor by up to twofold. Compounds' faces weren't tested so. A search can miss a lower form or route. ", "about": "As this defect travels it carries 1 Pd atom with it. A migration barrier is the highest saddle of the lowest route found on which the defect advances without end, over the lowest form that has the same atoms, which needn't lie on that route. How much it carries depends on its number too, so the activation energy adds its formation energy, with atoms taken from or given to the bulk. That is an effective energy at 300 °C, with the chemical potentials that the bulk's single defects set at the exact composition. δD is its number per area in equilibrium, with its vibrations' entropy, times its diffusion coefficient and an atom's volume, on a terrace with no steps or thermal expansion. Neither δD nor the activation energy is given where it forms for under 0.15 eV in this slab, since a face with so cheap a defect wouldn't stay as it was cut. Rates are from classical harmonic transition-state theory, with the forms in equilibrium with each other, and are poor for barriers under about 0.15 eV. All methods use r²SCAN's vibrations of all the free atoms, in which any mode under 0.4 THz counts as that, but for a saddle's unstable one. Diffusion is that of a walk on the listed hops. A hop with no prefactor of its own takes that of r²SCAN's limiting one, and a form with no vibrations of its own takes the entropy of r²SCAN's lowest. The walk's count of parallel paths can be threefold off. The temperatures stand for a working chip, an accelerated test and the hottest step in making its wiring, at zero pressure. The current's force isn't calculated here. Lengths are in Å, volumes in Å³, charges in e and moments in μB. Directions have three indices. Bader charges are rough, and are left out where the program found their basins unstable.", "search": {"about": "The potential tried the extra atom's hops, alone and in exchange with a neighbour. The defect could have at most two further misplaced atoms or empty sites, within about 5 Å, and no deeper than 1.6 Å. That width left out its displaced neighbours. It sought no saddle over 7 eV. r²SCAN screened the likely hops by single points, and refined the lowest routes by climbing-image elastic bands.", "on the potential": {"forms": 8, "elastic bands": 52}, "in r²SCAN": {"single points": 17, "relaxations": 4, "elastic bands": 6}}, "effective formation energy of its lowest form, eV": {"RPBE": 0.08}, "supercell": [[9.7071, 6.6082, 0.0], [-9.7071, 6.6082, 0.0], [0.0, 0.0, 24.0]], "top layers of the clean face, in r²SCAN": {"Si": {"mean Bader charge": 0.74}, "Pd": {"mean Bader charge": -0.46}}, "forms, with energies over each method's lowest": [{"form": 1, "energy, eV": {"r²SCAN": 0.0, "PBEsol": 0.0, "RPBE": 0.01}, "in r²SCAN": {"parts": [{"part": "Pd adatom", "height over the top": 0.35, "straight beneath": "Pd, 8.0 down", "neighbours": {"Si": "2 at 2.47, 1 at 2.51", "Pd": "2 at 2.72, 1 at 2.82"}, "Bader charge": -0.31}], "structure": {"elements, in order": "Si12Pd24Si18Pd34", "positions": [[-6.4714, 4.4824, 6.5], [3.2357, 7.9219, 8.4796], [0.0, 10.4338, 8.9745], [-6.4714, 6.3375, 9.4694], [6.4714, 4.4824, 6.5], [-3.2357, 7.9219, 8.4796], [3.2357, 3.8256, 8.9745], [6.4714, 6.3375, 9.4694], [0.0, 4.4824, 6.5], [0.0, 1.3137, 8.4796], [-3.2357, 3.8256, 8.9745], [0.0, 6.3375, 9.4694], [0.8564, 10.7643, 6.7039], [-1.2734, 6.7081, 7.1737], [-1.7129, 9.5063, 7.4898], [-4.5091, 5.6962, 7.8059], [0.8564, 8.2482, 8.2757], [2.5469, 10.4338, 8.9745], [0.8564, 12.6194, 9.6732], [-1.2734, 8.5631, 10.1431], [4.0921, 4.1561, 6.7039], [-7.7448, 6.7081, 7.1737], [1.5228, 2.8981, 7.4898], [-1.2734, 12.3044, 7.8059], [-5.615, 8.2482, 8.2757], [-3.9245, 10.4338, 8.9745], [4.0921, 6.0112, 9.6732], [1.9623, 1.9549, 10.1431], [-2.3793, 4.1561, 6.7039], [5.198, 6.7081, 7.1737], [4.7585, 9.5063, 7.4898], [1.9623, 5.6962, 7.8059], [-2.3793, 1.64, 8.2757], [-0.6888, 3.8256, 8.9745], [-2.3793, 6.0112, 9.6732], [5.198, 8.5631, 10.1431], [3.2214, 9.7588, 11.36], [0.0143, 12.3276, 11.9827], [0.0307, 8.1907, 12.5206], [-6.4723, 5.0902, 14.5034], [3.3649, 7.5909, 14.9239], [0.0295, 9.6922, 14.9508], [-3.226, 9.7597, 11.3636], [3.2464, 5.72, 11.9568], [-6.5125, 8.2027, 12.434], [6.4275, 5.0307, 14.331], [-3.162, 7.563, 15.0188], [3.24, 3.1128, 14.9138], [-0.0232, 3.1598, 11.3393], [-3.274, 5.7374, 11.9215], [6.5234, 8.1618, 12.5133], [-0.0764, 4.9523, 14.2249], [0.0896, 0.9779, 15.0092], [-3.4351, 3.4462, 15.2772], [-4.9494, 4.765, 10.4272], [1.9462, 7.5548, 10.7987], [0.8447, 10.1169, 11.2987], [-7.1695, 5.7449, 11.9556], [-2.3792, 7.8974, 12.6361], [-1.3513, 10.5045, 13.0439], [1.5796, 6.6412, 13.5601], [2.0735, 9.4236, 13.7761], [0.8257, 11.8926, 14.3261], [-0.7271, 7.4445, 14.871], [-1.6945, 11.3797, 10.4343], [-4.4895, 7.5864, 10.7427], [4.0973, 3.5168, 11.3058], [5.8216, 5.7368, 11.9467], [0.798, 1.3347, 12.6633], [1.8847, 3.9218, 13.0207], [-4.9364, 6.7365, 13.399], [-4.3974, 9.4529, 13.8363], [4.0691, 5.3297, 14.3021], [-7.1949, 7.4507, 14.8801], [-2.2542, 9.7589, 15.4946], [1.5374, 4.762, 10.4233], [-1.2994, 0.9526, 10.8261], [-2.3921, 3.5212, 11.3732], [-0.6506, 5.7533, 11.9101], [4.1017, 7.8739, 12.5914], [-4.7107, 3.9168, 13.0715], [8.0704, 6.5982, 13.5866], [-1.4767, 2.7028, 14.0949], [-2.3932, 5.3185, 14.1379], [5.788, 7.6461, 14.8137], [0.9458, 3.1551, 15.427], [4.018, 9.7223, 15.6643], [5.2206, 12.2649, 15.8508]]}}}, {"form": 2, "energy, eV": {"r²SCAN": 0.05, "PBEsol": 0.08, "RPBE": 0.0}, "in r²SCAN": {"parts": [{"part": "Pd adatom", "height over the top": 0.63, "straight beneath": "no atom", "neighbours": {"Si": "1 at 2.30, 1 at 2.33", "Pd": "1 at 2.73, 1 at 2.82, 1 at 3.01"}}], "its vibrations' entropy over form 1's, in k": -1.1, "its share of these defects at 300 °C": 0.11}}, {"form": 3, "energy, eV": {"r²SCAN": 0.59, "PBEsol": 0.65, "RPBE": 0.51}, "in r²SCAN": {"parts": [{"part": "Pd adatom", "height over the top": 0.85, "straight beneath": "no atom", "neighbours": {"Si": "1 at 2.36, 1 at 2.44", "Pd": "1 at 2.67, 1 at 2.74, 1 at 2.98"}}]}}, {"form": 4, "energy, eV": {"r²SCAN": 0.86, "PBEsol": 0.89, "RPBE": 0.75}, "in r²SCAN": {"parts": [{"part": "Pd adatom", "height over the top": 0.33, "straight beneath": "Pd, 8.0 down", "neighbours": {"Si": "1 at 2.36, 1 at 2.37, 1 at 2.69", "Pd": "2 at 2.74"}}], "dumbbell": "Pd and Pd share Pd's site, 3.39 Å apart.", "other atoms far off any site, with that distance": [["Pd", 1.79]]}}], "hops, with energies likewise": [{"hop": 1, "from form": 1, "to form": 2, "moves": ["Pd goes 2.68 Å"], "saddle, eV": {"r²SCAN": 0.63, "PBEsol": 0.68, "RPBE": 0.56}}, {"hop": 2, "from form": 2, "to form": 3, "moves": ["Pd goes 2.7 Å"], "saddle, eV": {"r²SCAN": 0.8, "PBEsol": 0.84, "RPBE": 0.69}, "r²SCAN Vineyard prefactor from form 1, THz": 2.6}, {"hop": 3, "from form": 1, "to form": 4, "moves": ["Pd goes 1.58 Å, from Pd's site to off the sites"], "saddle, eV": {"r²SCAN": 0.9, "PBEsol": 0.91, "RPBE": 0.79}, "r²SCAN Vineyard prefactor from form 1, THz": 73.0}, {"hop": 4, "from form": 3, "to form": 1, "moves": ["Pd goes 3.64 Å"], "saddle, eV": {"r²SCAN": 1.01, "PBEsol": 1.14, "RPBE": 0.91}, "r²SCAN Vineyard prefactor from form 1, THz": 1.1}, {"hop": 5, "from form": 3, "to form": 1, "moves": ["Pd goes 3.42 Å"], "saddle, eV": {"r²SCAN": 1.06, "PBEsol": 1.14, "RPBE": 0.91}, "r²SCAN Vineyard prefactor from form 1, THz": 8.5}, {"hop": 6, "from form": 4, "to form": 2, "moves": ["Pd goes 2.43 Å, from off the sites to Pd's site", "Pd goes 1.89 Å"], "saddle, eV": {"r²SCAN": 1.12, "PBEsol": 1.2, "RPBE": 0.94}, "r²SCAN Vineyard prefactor from form 1, THz": 14.0}], "directions": {"along [010]": {"note": "In r²SCAN the lowest routes run no nearer than 64° to this direction, and count by their component. To go straight that way takes a higher hop.", "the hops in one period of r²SCAN's route, each in some orientation and sense": [4, 1, 2], "limiting hop": {"r²SCAN": 4, "PBEsol": 5, "RPBE": 4}, "migration barrier, eV": {"r²SCAN": 1.01, "PBEsol": 1.14, "RPBE": 0.91, "spread": "0.23 eV, or 22% of their mean size"}, "activation energy, with its formation, eV": {"r²SCAN": 1.17}, "rates": {"r²SCAN unstable mode, i THz": 0.7, "r²SCAN Vineyard prefactor from form 1, in the fixed cell, THz": 1.1, "prefactor in a method with another limiting hop or lowest form, from r²SCAN's vibrations of those, as used, THz": {"PBEsol": 8.5, "RPBE": 3.3}, "log10 of the passages over one such saddle each way, per second, over the number of defects in the lowest form": {"100 °C": {"r²SCAN": -1.6, "PBEsol": -2.5, "RPBE": 0.2, "spread": 2.7}, "300 °C": {"r²SCAN": 3.1, "PBEsol": 2.9, "RPBE": 4.5, "spread": 1.6}, "400 °C": {"r²SCAN": 4.5, "PBEsol": 4.4, "RPBE": 5.7, "spread": 1.3}}}, "log10 of the defect's own diffusion coefficient at 300 °C, in cm²/s": {"r²SCAN": -11.2, "PBEsol": -11.9, "RPBE": -9.8}, "log10 of δD, in cm³/s": {"100 °C": {"r²SCAN": -25.5, "spread": 0.0}, "300 °C": {"r²SCAN": -19.9, "spread": 0.0}, "400 °C": {"r²SCAN": -18.3, "spread": 0.0}}, "limiting saddle, in r²SCAN": {"moving atoms": [{"element": "Pd", "off the straight line": 0.75, "neighbours": {"Si": "1 at 2.22", "Pd": "1 at 2.68, 2 at 2.80, 1 at 3.19"}, "Bader charge": -0.4}], "structure": {"elements, in order": "Si12Pd24Si18Pd34", "positions": [[-6.4714, 4.4824, 6.5], [3.2357, 7.9219, 8.4796], [0.0, 10.4338, 8.9745], [-6.4714, 6.3375, 9.4694], [6.4714, 4.4824, 6.5], [-3.2357, 7.9219, 8.4796], [3.2357, 3.8256, 8.9745], [6.4714, 6.3375, 9.4694], [0.0, 4.4824, 6.5], [0.0, 1.3137, 8.4796], [-3.2357, 3.8256, 8.9745], [0.0, 6.3375, 9.4694], [0.8564, 10.7643, 6.7039], [-1.2734, 6.7081, 7.1737], [-1.7129, 9.5063, 7.4898], [-4.5091, 5.6962, 7.8059], [0.8564, 8.2482, 8.2757], [2.5469, 10.4338, 8.9745], [0.8564, 12.6194, 9.6732], [-1.2734, 8.5631, 10.1431], [4.0921, 4.1561, 6.7039], [-7.7448, 6.7081, 7.1737], [1.5228, 2.8981, 7.4898], [-1.2734, 12.3044, 7.8059], [-5.615, 8.2482, 8.2757], [-3.9245, 10.4338, 8.9745], [4.0921, 6.0112, 9.6732], [1.9623, 1.9549, 10.1431], [-2.3793, 4.1561, 6.7039], [5.198, 6.7081, 7.1737], [4.7585, 9.5063, 7.4898], [1.9623, 5.6962, 7.8059], [-2.3793, 1.64, 8.2757], [-0.6888, 3.8256, 8.9745], [-2.3793, 6.0112, 9.6732], [5.198, 8.5631, 10.1431], [3.227, 9.7204, 11.2962], [-0.02, 12.3164, 11.9734], [0.0005, 8.1746, 12.5028], [-6.5115, 4.7542, 14.0126], [3.3442, 7.5921, 14.9945], [-0.0825, 9.8614, 15.088], [-3.2552, 9.7742, 11.3618], [3.2176, 5.7165, 11.9626], [-6.4354, 8.1642, 12.4345], [6.3999, 5.0472, 14.3048], [-3.1766, 7.6195, 14.9615], [3.1766, 3.4368, 15.2372], [0.0005, 3.133, 11.3421], [-3.2312, 5.7248, 11.9749], [6.5103, 8.1933, 12.53], [-0.08, 5.0893, 14.3298], [0.168, 1.0796, 14.9603], [-3.2171, 3.1509, 15.0586], [-4.9375, 4.76, 10.4403], [1.9243, 7.5435, 10.8041], [0.8559, 10.1151, 11.3345], [-7.1545, 5.7715, 11.9033], [-2.4282, 7.9275, 12.6317], [-1.3822, 10.5371, 13.068], [1.5749, 6.6233, 13.5532], [1.8852, 9.3168, 13.9417], [0.8403, 11.9619, 14.3184], [-0.7365, 7.5471, 14.8397], [-1.7035, 11.3609, 10.436], [-4.527, 7.5556, 10.81], [4.0891, 3.5294, 11.3199], [5.8137, 5.766, 11.9472], [0.8276, 1.2713, 12.5925], [1.8656, 3.8793, 13.1004], [-4.9398, 6.5857, 13.5848], [-4.6056, 9.3693, 13.926], [4.0483, 5.3681, 14.2631], [-7.1545, 7.8865, 14.7544], [-2.3688, 9.7964, 15.4995], [1.5282, 4.7546, 10.4501], [-1.3209, 0.9247, 10.7993], [-2.3516, 3.5097, 11.2875], [-0.6824, 5.7775, 11.9435], [4.0591, 7.9183, 12.626], [-4.4792, 3.8444, 13.0291], [8.081, 6.6696, 13.5848], [-1.1969, 2.8348, 13.8483], [-2.4407, 5.3376, 14.3212], [5.7642, 7.4921, 14.8509], [0.854, 3.3094, 15.6183], [3.0206, 12.2039, 16.0609], [4.1893, 9.725, 15.4992]]}}}, "across [010]": {"note": "In r²SCAN the lowest routes run no nearer than 26° to this direction, and count by their component. To go straight that way takes a higher hop.", "the hops in one period of r²SCAN's route, each in some orientation and sense": [4, 1, 2], "limiting hop": {"r²SCAN": 4, "PBEsol": 5, "RPBE": 4}, "energies and rates": "the same as along [010]", "log10 of the defect's own diffusion coefficient at 300 °C, in cm²/s": {"r²SCAN": -10.5, "PBEsol": -11.3, "RPBE": -9.2}, "log10 of δD, in cm³/s": {"100 °C": {"r²SCAN": -24.9, "spread": 0.0}, "300 °C": {"r²SCAN": -19.3, "spread": 0.0}, "400 °C": {"r²SCAN": -17.7, "spread": 0.0}}}}, "for reference, copper's adatom on (111), calculated alike": {"migration barrier, eV": {"r²SCAN": 0.05, "PBEsol": 0.05, "RPBE": 0.05}, "activation energy, with its formation, eV": {"r²SCAN": 0.94, "PBEsol": 0.99, "RPBE": 0.75}}, "doubts": ["Some of these results are doubtful; see the notes after them."], "notes_on_the_results": {"doubts": ["The crystal distorts easily: one vacancy or antisite can shift half of the bulk cell's atoms by about 0.08 Å or more, so its defects' energies and entropies may depend on the cell more than most crystals' do.", "The perfect crystal is close to unstable: its cell's softest vibration, of 0.4 THz, goes to 0.8i THz when its lengths grow by 1%. So its harmonic entropies and prefactors, and the numbers of defects and rates that rest on them, may be off tenfold or more."]}, "run_times": ["r²SCAN relaxation of the crystal, and its stresses in each functional, in the DFT code (9 atoms): 95 s on 16 vCPUs (AMD EPYC).", "r²SCAN relaxation of the clean face in the DFT code (29 atoms): 47 s on 16 vCPUs (AMD EPYC).", "r²SCAN relaxation (87 atoms): 47 s on 16 vCPUs (AMD EPYC).", "r²SCAN single point, with a search for lower electronic states, in the DFT code, 11 runs (87 to 88 atoms): 21 to 46 s each on one H100.", "PBEsol single point, with a search for lower electronic states, in the DFT code (87 atoms): 194 s on 16 vCPUs (Intel Xeon).", "RPBE single point, with a search for lower electronic states, in the DFT code, 11 runs (87 to 88 atoms): 15 to 24 s each on one H100.", "r²SCAN vibrations in the DFT code (87 atoms): 149 s on one H100.", "search for forms and paths on a learned potential (88 atoms): 644 s on 16 vCPUs (AMD EPYC).", "r²SCAN single points on proposed structures in the DFT code, 3 runs (88 atoms): 214 to 244 s each on 16 vCPUs (AMD EPYC).", "r²SCAN relaxation, 4 runs (88 atoms): 9 to 11 s each on one H100.", "r²SCAN climbing-image elastic band in the DFT code, 6 runs (88 atoms): 26 to 38 s each on one H100.", "PBEsol single point, with a search for lower electronic states, in the DFT code, 10 runs (88 atoms): 15 to 25 s each on one H100.", "r²SCAN vibrations, for some of the atoms, in the DFT code, 8 runs (88 atoms): 111 to 123 s each on one H100."]}